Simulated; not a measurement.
{"fragment": "SiH3SiH2", "formula": "Si2H5", "covered_by": "F*, 12 in the cell, or 11.9 a nm²", "face": "Rh(111)", "about": "Part of a network of reactions for the thermal atomic layer deposition of Rh on itself. The slab was cut from the crystal at rev-vdW-DF2's lattice (a = 3.811 Å), and is 6.6 Å thick, with its lowest 50% of atoms held. In rev-vdW-DF2's tests of this slab with Cl, CO and an adatom, a finer k-mesh than the energies' moved an energy of adsorption by up to 0.01 eV (0.6%), a wider cell (where the site was the same) by 0.04 eV (2.1%), and more held layers by 0.06 eV (3.0%), where the percentages are of those energies' mean size. The clean slab has no moment in rev-vdW-DF2, but r²SCAN+rVV10 has a magnetic state that is 3 meV an atom lower, which isn't used.", "method": "Plane-wave PAW DFT in our DFT code. rev-vdW-DF2 made the structures and vibrations, from starts that learned potentials proposed, and r²SCAN+rVV10, optB88-vdW and RPBE are single points on those structures. optB88-vdW is close kin to rev-vdW-DF2, so their agreement shows little. RPBE has no dispersion, so it binds large fragments too weakly, to the slab and to each other. A star marks what is adsorbed. Energies are electronic, with no zero-point energy unless they say so. PET-MAD ran with D3 dispersion. The slab is Rh64, with its lowest 32 atoms held, in a cell of 1.01 nm² by 25 Å, with a dipole correction. Its k-mesh is 2×2 shifted for structures and 3×3 shifted for energies, which are extrapolated from a Gaussian smearing of 0.2 eV. Each energy had a search for lower electronic states. rev-vdW-DF2's also tested for a magnet, and the other methods have spin only where it found one. In a bond or a structure the slab's atoms are marked (s) and the layer's (l), and z is from the slab's highest atom under the layer alone. Atoms count as bonded within 1.22 times the sum of their covalent radii plus 0.1 Å, and hollows of different stacking aren't told apart. The layer's copies are spectators, and whatever the equation names is added to them. Every structure has that same count, which stay whole on the slab but are arranged anew, and its energy is taken against the layer alone, as its own search arranged it, which needn't be the lowest way. What is added can squeeze the spectators into the rest of a small cell, which can cost more than on a wide face at this coverage. Only a metal atom that is added, bare or in a complex, may bond to spectators, and not if one of its ligands is their like. Any other bond to one counts as another species, and so as another step. Whether such a layer would form, or last at a process's temperature, isn't tested here.", "the_layer_alone_in_rev-vdW-DF2": {"copies_by_their_bonds": {"F to 2 Rh": 6, "F to 1 Rh": 4, "F to 3 Rh": 2}}, "known_errors": ["Against 9 binding energies of H, O and small molecules on Ru, Rh and Ir, derived from measurements, the mean absolute error was 0.33 eV (29% of the mean size) in rev-vdW-DF2, 0.49 (43%) in r²SCAN+rVV10, 0.33 (29%) in optB88-vdW and 0.29 (25%) in RPBE. In rev-vdW-DF2, all of them were too strong. RPBE's error is mostly that of NH₃ and two alkanes, which it binds too weakly or not at all. In rev-vdW-DF2, 7 differences between them of over 0.2 eV (0.61 on average) were 25% off, and 100% had the right sign. So rev-vdW-DF2 missed our pass mark (0.2 eV and 25%, with differences under 50% off and 85% right in sign). Trends between faces are barely tested. No measured case had a halogen, a precursor or a large ligand, or was on Mo or a compound.", "That check is of clean faces. Among spectators only two values were checked, water's binding among O on Ru and CO's barrier to burning among O on Rh (with 0.44 of a layer, against the measured 0.5), and the mean absolute error was 0.18 eV (20% of the mean size) in rev-vdW-DF2, 0.33 (37%) in r²SCAN+rVV10, 0.18 (21%) in optB88-vdW and 0.27 (30%) in RPBE. These are too few for a pass.", "A lower arrangement may exist. A fragment that is no step's reactant has seldom had such a start.", "Of 161 random states and tops on covered faces, a search twice as long from another seed found one lower by over 0.1 eV for 29 (18%), by 1.12 eV at most, and only a higher one for 25. It found one for 1 of the 2 that had none.", "In 14 random cases with no spin in the narrower cells, VASP's r²SCAN+rVV10 gave the saddles' heights over their two ends within 0.008 eV of this program's on average (1.0% of their mean size), and 0.04 eV at worst."], "search": "The learned potential PET-MAD relaxed 56 starts, and then 32 changes to the lowest. Some were set aside, as a spectator rose out of contact with the slab (28 starts); it bonded to a spectator (23 starts). Another learned potential relaxed the lowest again. DFT relaxed 5 of the proposed structures.", "run_times": ["a search for a fragment's layers with the learned potential PET-MAD (88 atoms): 1,709 s on 16 vCPUs (AMD EPYC).", "anneals by molecular dynamics, and relaxations with a learned potential, and not DFT (76 atoms): 104 s on one shared H100.", "relaxations with a learned potential, and not DFT, 2 runs (76 to 83 atoms): 2 s each on one shared H100.", "rev-vdW-DF2 relaxation of a slab in our DFT code, 9 runs (76 to 83 atoms): 58 to 622 s each on 16 vCPUs (AMD EPYC, Intel Xeon).", "rev-vdW-DF2 single point on a slab in our DFT code, with a search for lower electronic states, 3 runs (76 atoms): 35 to 1,778 s each on 16 vCPUs (AMD EPYC, Intel Xeon).", "a search for a fragment's poses with the learned potential PET-MAD (71 atoms): 243 s on 16 vCPUs (AMD EPYC).", "a search for a fragment's poses among spectators with the learned potential PET-MAD (83 atoms): 968 s on 16 vCPUs (Intel Xeon).", "r²SCAN+rVV10 single point on a slab in our DFT code, with a search for lower electronic states (76 atoms): 178 s on 16 vCPUs (AMD EPYC).", "optB88-vdW single point on a slab in our DFT code, with a search for lower electronic states (76 atoms): 57 s on 16 vCPUs (AMD EPYC).", "RPBE single point on a slab in our DFT code, with a search for lower electronic states (76 atoms): 43 s on 16 vCPUs (AMD EPYC)."]}